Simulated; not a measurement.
{"material": "amorphous Al₈₉La₁₁ oxide", "nominal_atomic_percent": {"Al": 35.6, "La": 4.4, "O": 60.0}, "how_its_cells_were_made": "The learned potential PET-MAD-S 1.6 cooled 6 melts of about 100 atoms (starting temperature 3100 to 3500 K) at 69 to 77 K/ps, with its pressure corrected to DFT's, to 45% of their starting temperature, and then to 300 K in a few ps. VASP, in r²SCAN+rVV10 without spin, then relaxed each glass's atoms and volume at 0 K. Springs kept the hot anions from pairing. So fast a quench leaves more disorder than a real glass has, and the composition may really crystallise or unmix.", "cell": "Number 2 of 6. One cell's values scatter about the glass's.", "atoms_in_the_cell": {"Al": 35, "La": 5, "O": 60}, "structure": {"method": "A learned potential's quench, last relaxed in r²SCAN+rVV10 by our DFT code.", "cubic_cell_side_angstrom": 10.58, "positions_angstrom": {"Al": [[0.7, 8.7, 6.36], [4.7, 9.05, 0.4], [5.58, 8.36, 5.32], [3.76, 9.54, 3.02], [7.84, 9.1, 2.9], [4.01, 6.51, 2.68], [6.07, 3.94, 1.65], [10.29, 7.65, 3.6], [0.58, 0.79, 6.91], [7.6, 3.6, 4.22], [2.53, 4.05, 3.51], [1.92, 3.21, 8.32], [5.14, 5.48, 5.23], [7.74, 6.62, 4.86], [0.05, 3.05, 5.6], [3.95, 9.4, 8.52], [7.61, 7.9, 10.56], [9.91, 4.1, 10.05], [3.53, 10.57, 5.91], [9.49, 9.68, 8.62], [4.81, 2.49, 4.23], [9.05, 5.23, 7.36], [8.67, 5.47, 1.93], [0.27, 7.02, 9.12], [6.32, 10.55, 8.02], [1.9, 1.22, 3.84], [6.15, 0.87, 2.03], [8.32, 2.29, 7.97], [5.84, 5.96, 10.53], [8.34, 1.2, 10.49], [1.2, 5.74, 1.4], [4.82, 6.55, 7.86], [2.66, 5.48, 9.8], [7.27, 7.61, 7.51], [0.51, 1.3, 10.11]], "La": [[1.84, 5.78, 6.09], [8.61, 0.61, 5.04], [1.21, 9.19, 0.88], [3.44, 2.33, 0.61], [5.57, 3.59, 8.24]], "O": [[4.77, 10.36, 1.74], [8.72, 2.81, 9.69], [9.4, 9.17, 3.7], [1.31, 3.98, 4.68], [8.2, 0.34, 8.9], [8.05, 8.99, 1.22], [0.49, 1.24, 4.91], [9.13, 2.96, 4.55], [8.95, 6.36, 3.52], [3.5, 2.78, 8.94], [2.43, 5.67, 2.82], [6.67, 9.26, 6.74], [9.85, 0.76, 0.61], [6.82, 5.1, 4.76], [6.45, 2.39, 4.78], [7.63, 4.08, 2.45], [6.03, 6.93, 6.25], [0.8, 7.67, 4.95], [6.68, 1.65, 7.57], [6.94, 8.08, 4.12], [5.84, 7.73, 0.28], [3.95, 7.99, 7.48], [5.95, 4.1, 10.5], [8.52, 6.73, 6.49], [2.18, 10.25, 3.08], [6.45, 6.37, 8.63], [4.44, 6.85, 4.36], [4.16, 4.13, 4.33], [4.27, 5.94, 9.5], [2.38, 4.49, 0.62], [2.36, 2.52, 2.74], [1.47, 2.36, 6.91], [9.59, 1.84, 6.86], [5.47, 9.86, 9.44], [4.41, 0.11, 7.38], [3.52, 1.4, 4.81], [1.98, 4.96, 8.29], [5.27, 2.46, 2.44], [10.16, 4.82, 1.13], [1.89, 10.06, 6.4], [0.45, 7.24, 2.1], [4.37, 5.15, 6.8], [3.71, 8.12, 1.98], [0.35, 0.35, 8.66], [8.11, 8.36, 8.88], [0.87, 7.43, 7.55], [5.17, 5.51, 1.8], [9.76, 5.56, 9.0], [10.36, 8.57, 9.74], [7.87, 3.97, 7.49], [7.11, 0.1, 3.23], [0.7, 3.0, 9.64], [3.17, 9.06, 10.05], [7.76, 6.2, 0.6], [4.4, 9.52, 4.7], [6.82, 1.46, 0.61], [9.89, 9.72, 6.78], [10.39, 4.61, 6.5], [1.47, 6.66, 10.38], [1.95, 0.8, 0.33]]}}, "density": {"method": "The volume that VASP's r²SCAN+rVV10 gave after the learned potential's quench.", "known_error": "It was 4% from the measured density (root mean square) in 45 oxide glasses and dense films.", "g_per_cm3": 3.64}, "thermal_conductivity": {"method": "Calculated by the harmonic theory of Allen and Feldman, in r²SCAN+rVV10 without spin, by our plane-wave PAW DFT code. That relaxed the cell's atoms again at its volume, to 0.003 eV/Å, and found its force constants by perturbation theory, at 500 eV and Γ. They were interpolated to 4×4×4 wavevectors, with the long-ranged forces of the Born charges. A mode's diffusivity sums its couplings to the others by the heat flux, and we gave that sum's delta function a Gaussian's standard deviation of 1.4 meV, which is four spacings of the lower half of the modes. The modes have Bose–Einstein statistics, and the structure is frozen at every temperature. Anharmonicity, the long free paths of sound waves, any electrons' heat and a film's interfaces are left out.", "known_error": "It usually reads low, and it failed its check on films. For about 55 bulk oxide glasses at room temperature, it gave a median 0.8 of the measured value, and 0.65 to 1.1 for eight in ten. About a quarter of those were measured as diffusivities, which we multiplied by our own heat capacities. For 19 oxide and nitride films the median was 0.8 too, but that range was 0.5 to 1.6, and it predicted the changes between one laboratory's films no better than assuming none. In–Zn and In–Ga–Zn oxides read 0.45 to 0.75, and no oxide of Hf or Zr could be checked. Other temperatures are nearly unchecked, and the cold values can be much lower still, as Si₃N₄'s was at 100 K.", "at_300_k_w_per_m_k": 1.12, "along_x_y_and_z_at_300_k_w_per_m_k": [1.05, 1.17, 1.14], "by_temperature_w_per_m_k": {"100 K": 0.45, "150 K": 0.693, "200 K": 0.878, "250 K": 1.02, "300 K": 1.12, "400 K": 1.25, "500 K": 1.33, "600 K": 1.37}}, "dielectric_response": {"method": "Perturbation theory in r²SCAN+rVV10 by our DFT code, on a shifted 2×2×2 mesh, with the ions' part from the harmonic modes at Γ. One soft mode can dominate that part in a cell.", "known_error": "These weren't themselves checked against measurements. In 356 oxide cells both constants were a median 2% above those of a method in VASP, whose static constant erred by about 25% against measured oxides. That one was 1.6 to 1.8 times too high for five of nine films with much La or Zr, and only 0.4 to 0.6 of the four highest measured constants, those of Nb₂O₅, SrTa₂O₆, LaLuO₃ and a bismuth borate.", "electronic_dielectric_constant": 2.98, "static_dielectric_constant": 10.6, "mean_born_charges_e": {"Al": 2.71, "La": 3.99, "O": -1.92}}, "run_times": ["r²SCAN+rVV10 relaxation, perturbation theory with a field and Allen–Feldman sums in our DFT code (100 atoms): 372 s on 16 vCPUs (AMD EPYC)."]}